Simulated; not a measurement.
{"subject": "a clean grain boundary", "material": "MgO (rock salt)", "boundary": "Σ83 (119)[1-10] symmetric tilt boundary", "method": "Plane-wave PAW DFT in our DFT code, at 0 K, without vibrations or spin–orbit coupling. The cell is a periodic bicrystal of 128 atoms, with two equivalent boundaries about 16 Å apart. r²SCAN relaxed its atoms (to 0.01 eV/Å, from a shaken start in place of the program's test for saddles) and its third vector, with the other two held at r²SCAN's bulk lattice. The boundary's energy is the bicrystal's excess over the perfect crystal, on the same k-points in the plane. The work of separation is the energy to part one boundary into two faces in 2 times its repeat (as those in its own had no gap), so it has no plastic work and no larger reconstruction. The faces are as the cut leaves them, and may keep part of the boundary. r²SCAN relaxed the faces on a coarser mesh, and their energy is on one as fine as the bicrystal's. The values in HSE06 and PBEsol are single points on r²SCAN's structures, scaled evenly to each method's own bulk volume. The bicrystal's mesh has 11 k-points (7 in HSE06), a Gaussian smearing of 0.01 eV is extrapolated to none, and the smooth cutoff's middle is 540 eV in r²SCAN, 510 eV in HSE06 and 510 eV in PBEsol. The search for lower electronic states was on for these energies.", "search": "Potentials only proposed the structures. 726 trials, many with annealing, varied the grains' slide and the boundary's number of atoms, in one coincidence cell alone, at the crystal's own composition. Most ran on the learned potential NEP89, and the learned potential PET-MAD ranked the best. The first two searches, which were independent, ended on the same energy. r²SCAN relaxed 3 candidates, and this is the lowest that ended soundly, or the simplest within 0.003 J/m² plus 0.7% of it. The cut is the weakest that the potential found among 114 flat and wavy ones.", "lab_check": "Too few measurements could be compared to pass or fail our energies of oxides' boundaries. The mean error of r²SCAN was 0.83 J/m² for 2 loosely measured polycrystals, MgO and Al₂O₃ (45% of their size). Two or three ordered boundaries stood for each.", "our_tests": "These are of samples from all our crystals. Of 62 boundaries searched again, about three times as long and from other seeds, 4 fell by 3 to 5% in energy and no other by over 1%. In 30, grains 1.7 times as thick changed the energy by 1.3% on average (at most 6.5%), and the excess volume by 0.03 Å (10% of its mean). Relaxing 13 again, with no symmetry and the program's own tolerances and test for saddles, left 12 within 0.5%, while one grain of the other transformed. On six, VASP's r²SCAN was within 3% of our DFT code's in the work of separation, and in the energy within 4%, or 0.003 J/m² for a twin of 0.02.", "doubts": ["Its work of separation is an upper bound, as a larger repeat or a further search may find a weaker cut.", "Some of these results are doubtful; see the notes after them."], "geometry": {"relation": "The upper grain is the lower one turned by 180° about the boundary's normal.", "disorientation_deg": 17.9, "lower_grain's_directions": {"x": "[1-10]", "y": "[99-2]"}, "r²SCAN_lattice_constants_A": [4.204, 4.204, 4.204], "in_series": ["symmetric tilt about [1-10], at 17.9° (the tilt angle, which is 0° on (001))"]}, "boundary_energy_J_m2": {"r²SCAN": 2.058, "HSE06": 1.968, "PBEsol": 1.939}, "work_of_separation_J_m2": {"r²SCAN": 0.99, "HSE06": 0.84, "PBEsol": 0.91}, "agreement": "The methods agree on the sign of the boundary's energy, and span 6% of r²SCAN's value. The methods agree on the sign of the work of separation, and span 15% of r²SCAN's value.", "r²SCAN_plain_faces": {"about": "r²SCAN relaxed the perfect crystal's slab, 14 Å thick or more and in its smallest repeat, at the flat cut on this plane that the potential found weakest. Where the grains' planes differ, it's the mean of their two slabs. Those faces may be polar, and then lie far above the reconstructed ones that a real crystal would have. The work to those faces is the work of that cleaving less the boundary's energy.", "work_of_cleaving_the_perfect_crystal_J_m2": 3.82, "work_of_separation_to_those_faces_J_m2": 1.76}, "r²SCAN_form": {"about": "A bond joins unlike atoms within 2.63 Å, so any between like atoms go uncounted. An atom is disturbed if its nearest shells, of twelve or more atoms, lie, as a root mean square, over a tenth of the shortest bond from their places in either grain. A hole's radius is the distance from its middle to the nearest nucleus. Counts are for one boundary.", "excess_volume_A3_per_A2": 1.07, "repeat_in_coincidence_cells": 1, "repeat's_area_A2": 40.2, "the_boundary's_plane_is": "no mirror or glide plane", "disturbed_atoms_per_nm2": 49.7, "net_bonds_missing_per_nm2": 14.9, "bonds_cut_in_separation_per_nm2": 14.9, "shortest_distances_A": {"bicrystal": {"Mg–Mg": 2.74, "Mg–O": 1.8, "O–O": 2.83}, "bulk": {"Mg–Mg": 2.97, "Mg–O": 2.1, "O–O": 2.97}}, "roomiest_hole's_radius_A": {"bicrystal": 3.3, "bulk": 1.82}}, "r²SCAN_sites": {"about": "The 12 most disturbed of the boundary's unlike sites, and then the bulk's.", "columns": ["element", "height_over_the_boundary_A", "in_each_repeat", "bonds", "shortest_bond_A", "mean_bond_A", "voronoi_volume_A3", "bader_charge_e"], "rows": [["Mg", 0.81, 1, 4, 1.8, 1.92, 12.1, 1.7], ["O", -0.99, 1, 4, 1.8, 1.93, 13.3, -1.7], ["Mg", -2.43, 1, 5, 2.03, 2.08, 13.9, 1.74], ["O", 2.15, 1, 5, 2.03, 2.08, 14.5, -1.74], ["Mg", 1.86, 1, 5, 2.07, 2.09, 13.2, 1.75], ["O", -2.06, 1, 5, 2.06, 2.1, 13.7, -1.74], ["Mg", 2.51, 1, 5, 2.0, 2.06, 12.2, 1.73], ["O", -2.72, 1, 5, 2.01, 2.04, 12.0, -1.73], ["O", 1.51, 1, 5, 2.07, 2.11, 12.0, -1.74], ["Mg", -1.8, 1, 5, 2.06, 2.1, 11.8, 1.74], ["O", 2.61, 1, 6, 1.93, 2.14, 9.8, -1.75], ["Mg", -2.82, 1, 6, 1.92, 2.12, 9.5, 1.75], ["Mg", "bulk", null, 6, 2.1, 2.1, 9.3, 1.74], ["O", "bulk", null, 6, 2.1, 2.1, 9.3, -1.74]]}, "band_edges_eV": {"about": "The bicrystal's levels are of its sampled k-points alone, which can miss their extremes by tenths of an eV, and a level within about 0.05 eV of an edge can't be told from it. The grains' edges are the perfect crystal's, aligned by the potentials at the atoms in their middles, and where the grains differ, the edge nearer to midgap is taken, and their offset alone narrows the cell's gap. A level beyond its edge, or a gap wider than the crystal's, comes from that sampling or the thin grains, and means only that no level was found in the gap there.", "r²SCAN": {"gap": 2.85, "the_perfect_crystal's_gap": 5.69, "highest_filled_level_over_the_valence_edge": 0.5, "lowest_empty_level_over_the_conduction_edge": -1.4, "upper_grain's_edges_over_the_lower's": -0.93}, "HSE06": {"gap": 3.82, "the_perfect_crystal's_gap": 6.55, "highest_filled_level_over_the_valence_edge": 0.45, "lowest_empty_level_over_the_conduction_edge": -1.32, "upper_grain's_edges_over_the_lower's": -0.96}, "PBEsol": {"gap": 2.3, "the_perfect_crystal's_gap": 4.62, "highest_filled_level_over_the_valence_edge": 0.46, "lowest_empty_level_over_the_conduction_edge": -0.98, "upper_grain's_edges_over_the_lower's": -0.87}}, "r²SCAN_other_forms": [{"repeat_in_coincidence_cells": 1, "boundary_energy_J_m2": 2.125, "excess_volume_A3_per_A2": 0.89}, {"repeat_in_coincidence_cells": 1, "boundary_energy_J_m2": 2.386, "excess_volume_A3_per_A2": 0.75}], "r²SCAN_structure": {"about": "The relaxed bicrystal, in Cartesian Å. One boundary lies at z = 15.83, and the other at about 0.", "cell": [[2.973, 0.0, 0.0], [1.486, 13.54, 0.0], [0.0, -3.011, 31.668]], "atoms": ["O 0.74 2.01 0.99", "O 0.74 4.90 1.16", "Mg 2.23 3.32 1.19", "O 3.72 7.87 1.26", "Mg 2.23 6.35 1.30", "Mg 2.23 9.30 1.81", "O 3.72 10.71 2.07", "Mg 2.23 12.17 2.44", "O 2.23 -0.02 2.73", "Mg 0.74 1.42 2.82", "O 2.23 3.09 3.17", "Mg 0.74 4.52 3.32", "O 2.23 6.04 3.44", "Mg 3.72 7.44 3.75", "O 2.23 8.87 3.89", "Mg 3.72 10.36 4.20", "O 2.23 11.77 4.49", "Mg 2.23 -0.26 4.73", "O 0.74 1.22 4.96", "Mg 2.23 2.69 5.15", "O 0.74 4.22 5.40", "Mg 2.23 5.64 5.61", "O 3.72 7.11 5.81", "Mg 2.23 8.56 6.07", "O 3.72 10.00 6.29", "Mg 2.23 11.48 6.54", "O 2.23 -0.59 6.78", "Mg 0.74 0.90 7.00", "O 2.23 2.39 7.24", "Mg 0.74 3.85 7.46", "O 2.23 5.32 7.70", "Mg 3.72 6.77 7.92", "O 2.23 8.22 8.14", "Mg 3.72 9.69 8.38", "O 2.23 11.15 8.60", "Mg 3.72 12.64 8.84", "O 0.74 0.59 9.06", "Mg 2.23 2.06 9.30", "O 0.74 3.55 9.55", "Mg 2.23 4.98 9.77", "O 3.72 6.43 10.03", "Mg 2.23 7.90 10.23", "O 3.72 9.32 10.45", "Mg 2.23 10.85 10.70", "O 3.72 12.32 10.88", "Mg 0.74 0.26 11.12", "O 2.23 1.77 11.35", "Mg 0.74 3.18 11.64", "O 2.23 4.67 11.95", "Mg 3.72 6.10 12.09", "O 2.23 7.50 12.40", "Mg 3.72 9.02 12.53", "O 2.23 10.45 12.68", "Mg 3.72 12.12 13.02", "O 0.74 0.02 13.11", "Mg 2.23 1.37 13.40", "O 0.74 2.83 13.77", "Mg 2.23 4.24 14.04", "Mg 2.23 7.19 14.54", "O 3.72 5.67 14.58", "Mg 2.23 10.22 14.65", "O 3.72 8.64 14.68", "O 3.72 11.53 14.85", "Mg 3.72 11.37 16.64", "Mg 3.72 8.58 16.75", "O 2.23 10.09 16.82", "Mg 3.72 5.63 16.84", "O 2.23 7.15 16.89", "O 2.23 4.22 17.35", "Mg 0.74 2.82 17.69", "O 2.23 1.36 17.99", "Mg 0.74 0.02 18.34", "O 2.23 -1.49 18.45", "Mg 2.23 10.36 18.79", "O 3.72 8.95 18.94", "Mg 2.23 7.45 19.05", "O 3.72 6.06 19.33", "Mg 2.23 4.64 19.48", "O 0.74 3.16 19.79", "Mg 2.23 1.74 20.08", "O 0.74 0.23 20.33", "Mg 2.23 -1.25 20.56", "O 2.23 10.81 20.76", "Mg 3.72 9.27 21.01", "O 2.23 7.85 21.23", "Mg 3.72 6.38 21.41", "O 2.23 4.94 21.66", "Mg 0.74 3.51 21.89", "O 2.23 2.02 22.13", "Mg 0.74 0.56 22.38", "O 2.23 -0.93 22.61", "Mg 2.23 11.13 22.84", "O 3.72 9.66 23.06", "Mg 2.23 8.16 23.30", "O 3.72 6.72 23.53", "Mg 2.23 5.26 23.75", "O 0.74 3.81 23.98", "Mg 2.23 2.37 24.21", "O 0.74 0.87 24.44", "Mg 2.23 -0.60 24.67", "O 0.74 -2.08 24.90", "Mg 3.72 9.97 25.13", "O 2.23 8.51 25.38", "Mg 3.72 7.02 25.62", "O 2.23 5.59 25.85", "Mg 0.74 4.15 26.09", "O 2.23 2.68 26.28", "Mg 0.74 1.26 26.50", "O 2.23 -0.28 26.75", "Mg 0.74 -1.77 26.95", "O 3.72 10.30 27.18", "Mg 2.23 8.79 27.43", "O 3.72 7.37 27.72", "Mg 2.23 5.89 28.03", "O 3.72 4.47 28.18", "Mg 2.23 3.08 28.46", "O 0.74 1.58 28.57", "Mg 2.23 0.17 28.72", "O 0.74 -1.52 29.06", "Mg 3.72 10.51 29.17", "O 2.23 9.17 29.52", "Mg 3.72 7.71 29.82", "O 2.23 6.31 30.16", "O 2.23 3.38 30.62", "Mg 3.72 4.90 30.67", "O 2.23 0.44 30.69", "Mg 0.74 1.95 30.76", "Mg 0.74 -0.84 30.87"]}, "notes_on_the_results": {"doubts": ["Its faces are lower in a repeat twice as long, in which polar ones can be neutral, and the work is to those. "]}, "run_times": ["search for the boundary's low forms, on the learned potential NEP89 (in LAMMPS) and the learned potential PET-MAD, 2 runs: 521 to 657 s each on 16 vCPUs (AMD EPYC, Intel Xeon).", "r²SCAN relaxation of the bulk, in our DFT code (2 atoms): 5 s on 16 vCPUs (AMD EPYC).", "r²SCAN relaxation of one form of the boundary, with single points of it and of the perfect crystal, in our DFT code, 3 runs (128 to 130 atoms): 107 to 266 s each on 16 vCPUs (Intel Xeon).", "r²SCAN single points of the bicrystal and the perfect crystal, in our DFT code (128 atoms): 192 s on 16 vCPUs (AMD EPYC).", "search for the weakest cut, on the learned potential PET-MAD, 3 runs (128 to 256 atoms): 84 to 371 s each on 16 vCPUs (AMD EPYC, Intel Xeon).", "r²SCAN relaxation and single point of the cleaved cell, in our DFT code, 2 runs (128 atoms): 2,719 to 4,869 s each on 16 vCPUs (AMD EPYC, Intel Xeon).", "r²SCAN relaxation and single point of the cleaved cell, in our DFT code, 4 runs (62 to 256 atoms): 25 to 100 s each on one H100.", "HSE06 relaxation of the bulk, in our DFT code (2 atoms): 25 s on 16 vCPUs (AMD EPYC).", "HSE06 single points of the bicrystal and the perfect crystal, in our DFT code (128 atoms): 61 s on one H100.", "HSE06 single point of the cleaved cell, in our DFT code (256 atoms): 94 s on one H100.", "PBEsol relaxation of the bulk, in our DFT code (2 atoms): 5 s on 16 vCPUs (AMD EPYC).", "PBEsol single points of the bicrystal and the perfect crystal, in our DFT code (128 atoms): 14 s on one H100.", "PBEsol single point of the cleaved cell, in our DFT code (256 atoms): 16 s on one H100.", "r²SCAN single points of the bicrystal and the perfect crystal, in our DFT code, 2 runs (130 atoms): 14 to 22 s each on one H100.", "search for the perfect crystal's weakest flat cut, on the learned potential PET-MAD (62 atoms): 27 s on 8 vCPUs (AMD EPYC)."]}